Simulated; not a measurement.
{"formula": "SrPd2InGa", "space_group": "P4/nmm", "property": "optical response and colour of a metal", "method": {"name": "r²SCAN", "program": "dft", "known_error": "In our tests on 21 metals, its reflectance near 633 nm missed the measured one by 4 percentage points in the median, but by 19 to 28 in copper, TiN and AuAl₂, and in an earlier test by 38 in VN."}, "notes": ["The spectrum is that of independent particles, without local fields or spin–orbit coupling. The free electrons' damping isn't calculated, but taken as 0.1 eV. The transitions between bands are smeared by 0.1 eV, and their lifetimes, which would smooth peaks and dips, are left out.", "A reflectance is a flat surface's at normal incidence, and the colour is that of its mirror reflection in daylight. They and ε are means over polarisations. The film is free-standing and has that mean ε, and the sunlight is AM1.5G. The sphere is far smaller than the wavelength, and a value for a range is a mean over photon energy.", "The lowest plasmon is taken as the first energy at which ε₁ rises through zero with an ε₂ under 2, or under 5 if that zero is sharp. The strongest peak of energy loss can lie far higher. Over 8 eV ε₁ often grazes zero, so the plasmon can be many eV wide, and another zero could have counted. Its energy hasn't been tested against measurement."], "values": {"unscreened_plasma_energy_of_free_electrons_eV": 5.17, "least_unscreened_plasma_energy_over_polarisations_eV": 4.37, "polarisation_of_plasmon_and_onset": "across c", "lowest_plasmon_eV": 11.26, "interband_onset_eV": null, "reflectance_percent": {"450 nm": 54, "550 nm": 70, "633 nm": 74, "650 nm": 75}, "permittivity_at_633_nm": {"ε1": -13, "ε2": 9.7}, "interband_ε2": {"0.5 eV": 87, "0.75 eV": 53, "1 eV": 31, "1.25 eV": 23, "1.5 eV": 19, "2 eV": 8.9, "3 eV": 5.6, "5 eV": 5.2}, "plasmonic_quality_−ε1/ε2_at_633_nm": 1.3, "colour_CIELAB": {"L*": 87, "a*": -2, "b*": 14, "C*": 15}, "sunlight_absorbed_by_an_opaque_piece_percent": 28, "daylight_through_a_10_nm_film_percent": 43, "width_of_hyperbolic_range_eV": 0.0, "absorption_of_a_small_sphere_in_water_um2_per_um3": {"400 to 700 nm": 35, "700 to 1350 nm": 3.9}, "mean_interband_ε2_from_800_to_2500_nm": 39}, "structure": {"origin_choice": 2, "cell": {"a": 4.501, "c": 10.588}, "sites": [["Sr", "2c", 0.25, 0.25, 0.233], ["Pd", "2a", 0.75, 0.25, 0], ["Pd", "2c", 0.25, 0.25, 0.652], ["In", "2b", 0.75, 0.25, 0.5], ["Ga", "2c", 0.25, 0.25, 0.8891]], "relaxed_in": "r²SCAN", "starting_structure": "a calculated one from the Open Quantum Materials Database"}, "ground_state": {"method": "r²SCAN", "program": "dft", "energy_above_hull_meV_per_atom": 20, "magnetic_order": "none"}, "notes_on_the_results": {"notes": ["The free electrons' plasma energy is 5.17 eV (5.5 across c and 4.4 along c). The plasmon is given for light polarised across c, where the crystal conducts best. That polarisation's ε₁ first rises through zero at 4.36 eV, but with an ε₂ of 4.2 that is too damped to count as a plasmon. With such a loss a zero counts only if its width is under a fifth of its energy, and this one's is 3.55 eV. The lowest zero that is sharp, or has little loss, is the plasmon at 11.26 eV.", "Up to 8 eV, the mean ε₂ of the transitions between bands has a local peak of 5.2 at 5.1 eV. For light polarised across c, the ε₂ of the transitions between bands is already over 1 at 0.3 eV, the lowest energy that is looked at, so no onset is given. A clear window, in which it stays under 1 just above the plasmon, is looked for only where the plasmon lies under 5 eV.", "At 633 nm, depending on the polarisation, it reflects 73% across c and 76% along c, a contrast of 3 points.", "Between 0.5 and 5 eV, a small sphere of it in water absorbs with its most prominent peak at 2.76 eV, where its cross-section for each volume is 66 μm² per μm³ and ε is −3.3 + 3.3i for the polarisation that absorbs most. The sphere's plasmon needs ε₁ near −3.5 and a small ε₂.", "From 5.94 eV to 6.70 eV, ε₁ is negative for one polarisation and positive for another, and that is the widest of several such stretches. But to count as hyperbolic it has to be larger in size than ε₂ in both, and no such range is 0.05 eV wide. Within that stretch it comes nearest at 6.44 eV, where ε is 0.42 + 3.6i across c and −0.59 + 2.4i along c."]}, "run_times": {"this_property": ["r²SCAN single point with independent-particle optics (10 atoms, 294 k-points, 92 empty bands): 28 min on 4 vCPUs (AMD EPYC)."]}}